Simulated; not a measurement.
{"formula": "NaCu2NbS4", "space_group": "Ama2", "property": "Bader charges", "method": {"name": "r²SCAN, with Bader's analysis of the density", "program": "our DFT code", "known_error": "In our tests on over 100 crystals, our DFT code's and VASP's mean charges of an element differed by 0.01 e in the median, and by about 0.3 e at most, in perchlorates, where our DFT code's match a calculation with all the electrons."}, "notes": ["Sites are numbered by element in the order of the structure's list, and are given only where an element's atoms differ by 0.05 e or more.", "A Bader charge is not an oxidation state: in a salt it's usually smaller, and in an alloy it also counts how the atoms share the space.", "Our own script averages the atoms' charges, and gives any maximum of the density on a bond between two like atoms of a non-metal or metalloid to those atoms.", "The remaining notes are on the crystal's structure and ground state.", "r²SCAN puts Cu's and Ag's filled d levels too high, so such a compound's gap is typically 0.6 to 1.1 eV too narrow, and can close."], "caution": "The crystal's structure or ground state is in some doubt; see the notes after the results.", "values": {"mean_charges_e": {"Na": 0.9, "Cu": 0.49, "Nb": 1.79, "S": -0.92}, "charges_of_unlike_sites_e": {"S1": -0.99, "S2": -0.86, "S3": -0.91}, "mean_basin_volumes_Å3": {"Na": 11.0, "Cu": 13.8, "Nb": 13.9, "S": 32.7}}, "structure": {"cell": {"a": 7.528, "b": 18.346, "c": 5.541}, "sites": [["Na", "4b", 0.25, 0.1707, 0], ["Cu", "4a", 0, 0, 0.0819], ["Cu", "4b", 0.25, 0.3971, 0.0678], ["Nb", "4b", 0.25, 0.3895, 0.5658], ["S", "4b", 0.25, 0.2934, 0.3071], ["S", "4b", 0.25, 0.4958, 0.3329], ["S", "8c", 0.0046, 0.3961, 0.8148]], "relaxed_in": "r²SCAN", "starting_structure": "a measured one from the Crystallography Open Database"}, "ground_state": {"method": "r²SCAN", "program": "our DFT code", "energy_above_hull_meV_per_atom": 24, "magnetic_order": "none"}, "notes_on_the_results": {"notes": ["The basins leave out 4% of the cell, where the density is under 0.001 electrons per bohr³.", "The remaining notes are on the crystal's structure and ground state.", "The crystal's relaxation moved far from the starting structure."]}, "run_times": {"this_property": ["Our DFT code, r²SCAN single point with Bader charges (16 atoms, 135 k-points): 62 s on 4 vCPUs (AMD EPYC)."]}}